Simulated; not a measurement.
{"formula": "Zr3Zn2O", "space_group": "P4_132", "property": "plasma frequency and Fermi velocity", "method": {"name": "r²SCAN", "program": "The DFT code and BoltzTraP2 26.3.1", "known_error": "In our tests on 28 metals, its plasma frequencies missed the measured ones by 13% in the median and were mostly too high, most of all in the magnets Fe and FeSn, at 1.7 and 2.6 times the measured."}, "notes": ["BoltzTraP2 interpolated the bands from 168 irreducible k-points. The sums over the Fermi surface are at 300 K, without spin–orbit coupling. The plasma frequency is Drude's, unscreened. All electrons are taken to have one mean free path λ, which isn't calculated. Correlations that make electrons heavier are left out.", "These are the figures of the magnetic order that is given, and can change much with that order."], "caution": "The crystal's structure or ground state is in some doubt; see the notes after the results.", "values": {"plasma_frequency_eV": 2.35, "rms_fermi_velocity_1e5_m_per_s": 2.25, "resistivity_times_mean_free_path_1e-16_ohm_m2": 21.1, "spin_polarisation_of_current_percent": 23}, "structure": {"cell": {"a": 7.292}, "sites": [["Zr", "12d", 0.125, 0.2076, 0.4576], ["Zn", "8c", 0.0717, 0.0717, 0.0717], ["O", "4a", 0.375, 0.375, 0.375]], "relaxed_in": "r²SCAN", "starting_structure": "a calculated one from the Alexandria database"}, "ground_state": {"method": "r²SCAN", "program": "dft", "energy_above_hull_meV_per_atom": 57, "magnetic_order": "ferromagnetic", "kind_of_order_is_decided_in_this_method": false}, "notes_on_the_results": {"notes": ["The mean plasma frequency is 1.84 eV for the majority spin and 1.46 eV for the minority spin, which add in squares. In these sums the two spins have 0.39 and 0.29 states per eV and atom, with root-mean-square velocities of 2.33 and 2.14 × 10⁵ m/s. With one relaxation time, the current's spin polarisation is 23%, in favour of the majority spin.", "The remaining notes are on the crystal's structure and ground state.", "The magnetic order is undecided, since the lowest states are too close to rank with confidence. DFT often gives a metal weak moments that the real one lacks, so this one's may not be real."]}, "run_times": {"this_property": ["r²SCAN single point with band energies, 7 runs (24 atoms, 256 k-points, spin-polarised): from 31 s (bands at 19 k-points) to 4.0 min (bands at 320 k-points) on 16 vCPUs (AMD EPYC), summing to 15 min.", "BoltzTraP2, band interpolation and Boltzmann transport, 4 runs (24 atoms): from 4 s (26 bands, 19 irreducible k-points) to 7 s (26 bands, 168 irreducible k-points) on 4 vCPUs (AMD EPYC), summing to 20 s.", "Together these used 4.1 vCPU-hours."]}}